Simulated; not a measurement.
{"material": "amorphous Ta₈₀Pb₂₀ oxide", "nominal_atomic_percent": {"O": 68.75, "Pb": 6.25, "Ta": 25.0}, "how_its_cells_were_made": "The learned potential PET-MAD-S 1.6 cooled 6 melts of about 96 atoms (starting temperature 4000 to 4500 K) at 87 to 98 K/ps, with its pressure corrected to DFT's, to 45% of their starting temperature, and then to 300 K in a few ps. VASP, in r²SCAN+rVV10 without spin, then relaxed each glass's atoms and volume at 0 K. Springs kept the hot anions from pairing. So fast a quench leaves more disorder than a real glass has, and the composition may really crystallise or unmix.", "cell": "Number 6 of 6. One cell's values scatter about the glass's.", "atoms_in_the_cell": {"O": 66, "Pb": 6, "Ta": 24}, "structure": {"method": "A learned potential's quench, last relaxed in r²SCAN+rVV10 by our DFT code.", "cubic_cell_side_angstrom": 11.333, "positions_angstrom": {"O": [[9.15, 1.53, 0.26], [0.68, 5.1, 7.76], [2.77, 10.4, 0.79], [7.72, 8.4, 0.89], [4.34, 1.41, 7.71], [8.04, 10.87, 2.26], [1.05, 9.87, 7.63], [2.65, 4.1, 0.49], [4.52, 5.67, 2.52], [3.31, 8.49, 3.11], [10.85, 10.65, 1.06], [1.04, 7.73, 0.53], [8.17, 10.24, 10.42], [10.66, 3.25, 9.58], [5.44, 10.57, 3.21], [8.33, 1.43, 8.43], [0.17, 3.41, 1.3], [6.23, 1.0, 0.73], [9.46, 5.07, 0.64], [1.03, 9.12, 2.69], [5.58, 4.33, 0.44], [1.84, 3.07, 9.11], [9.52, 1.89, 2.85], [3.93, 1.27, 2.43], [7.13, 5.89, 1.96], [10.05, 2.91, 7.09], [9.86, 4.64, 3.54], [1.35, 7.39, 6.68], [8.57, 4.81, 7.99], [4.24, 5.71, 10.09], [10.4, 6.89, 2.26], [1.47, 6.49, 4.21], [3.83, 1.35, 10.82], [7.9, 3.37, 1.6], [3.7, 7.37, 0.54], [3.04, 8.78, 5.54], [5.93, 8.33, 9.88], [6.27, 1.02, 5.7], [2.58, 8.45, 9.5], [10.36, 11.13, 9.33], [3.82, 10.11, 7.69], [0.45, 5.34, 10.77], [10.53, 0.83, 5.09], [0.85, 1.22, 7.31], [5.31, 9.92, 0.62], [9.52, 10.52, 6.95], [6.29, 4.7, 4.68], [1.14, 3.57, 5.83], [10.58, 5.78, 5.68], [4.21, 7.42, 7.87], [3.24, 5.26, 6.17], [10.78, 8.19, 4.66], [7.74, 3.55, 10.29], [0.82, 1.55, 11.07], [5.9, 9.43, 5.95], [6.68, 1.78, 3.27], [5.13, 7.2, 4.94], [0.91, 10.27, 5.06], [9.77, 7.63, 10.58], [7.45, 6.33, 10.42], [4.17, 2.65, 4.82], [4.12, 11.09, 5.16], [8.29, 8.7, 8.45], [8.05, 6.84, 4.42], [6.61, 10.84, 8.14], [6.11, 8.26, 3.09]], "Pb": [[10.15, 6.52, 7.81], [0.34, 0.36, 3.08], [2.59, 0.65, 9.04], [6.41, 7.43, 6.87], [8.69, 2.19, 5.19], [4.97, 3.83, 6.49]], "Ta": [[2.44, 8.7, 1.4], [11.26, 11.09, 6.49], [4.05, 5.32, 0.71], [4.37, 0.36, 0.86], [6.12, 6.13, 3.6], [0.5, 3.16, 7.55], [1.38, 8.41, 4.42], [4.24, 7.53, 9.76], [2.52, 8.71, 7.55], [1.08, 3.52, 10.83], [9.85, 6.6, 4.13], [1.49, 5.51, 5.92], [8.47, 10.8, 8.58], [9.81, 3.63, 2.03], [5.22, 11.31, 6.95], [7.87, 8.28, 10.28], [10.8, 6.67, 0.43], [10.59, 0.48, 11.05], [4.76, 9.14, 4.45], [6.68, 9.59, 1.86], [8.9, 3.22, 8.86], [5.01, 1.2, 4.12], [7.43, 4.92, 0.32], [7.73, 1.37, 1.74]]}}, "density": {"method": "The volume that VASP's r²SCAN+rVV10 gave after the learned potential's quench.", "known_error": "It was 4% from the measured density (root mean square) in 45 oxide glasses and dense films.", "g_per_cm3": 7.58}, "thermal_conductivity": {"method": "Calculated by the harmonic theory of Allen and Feldman, in r²SCAN+rVV10 without spin, by our plane-wave PAW DFT code. That relaxed the cell's atoms again at its volume, to 0.003 eV/Å, and found its force constants by perturbation theory, at 500 eV and Γ. They were interpolated to 4×4×4 wavevectors, with the long-ranged forces of the Born charges. A mode's diffusivity sums its couplings to the others by the heat flux, and we gave that sum's delta function a Gaussian's standard deviation of 1.1 meV, which is four spacings of the lower half of the modes. The modes have Bose–Einstein statistics, and the structure is frozen at every temperature. Anharmonicity, the long free paths of sound waves, any electrons' heat and a film's interfaces are left out.", "known_error": "It usually reads low, and it failed its check on films. For about 55 bulk oxide glasses at room temperature, it gave a median 0.8 of the measured value, and 0.65 to 1.1 for eight in ten. About a quarter of those were measured as diffusivities, which we multiplied by our own heat capacities. For 19 oxide and nitride films the median was 0.8 too, but that range was 0.5 to 1.6, and it predicted the changes between one laboratory's films no better than assuming none. In–Zn and In–Ga–Zn oxides read 0.45 to 0.75, and no oxide of Hf or Zr could be checked. Other temperatures are nearly unchecked, and the cold values can be much lower still, as Si₃N₄'s was at 100 K.", "cautions": ["Some of these results are doubtful; see the notes after them."], "at_300_k_w_per_m_k": 0.519, "along_x_y_and_z_at_300_k_w_per_m_k": [0.536, 0.505, 0.515], "by_temperature_w_per_m_k": {"100 K": 0.277, "150 K": 0.366, "200 K": 0.432, "250 K": 0.482, "300 K": 0.519, "400 K": 0.568, "500 K": 0.596, "600 K": 0.614}, "notes_on_the_results": {"cautions": ["In this cell, some interpolated modes away from Γ are imaginary, and are left out."]}}, "dielectric_response": {"method": "Perturbation theory in r²SCAN+rVV10 by our DFT code, on a shifted 2×2×2 mesh, with the ions' part from the harmonic modes at Γ. One soft mode can dominate that part in a cell.", "known_error": "These weren't themselves checked against measurements. In 356 oxide cells both constants were a median 2% above those of a method in VASP, whose static constant erred by about 25% against measured oxides. That one was 1.6 to 1.8 times too high for five of nine films with much La or Zr, and only 0.4 to 0.6 of the four highest measured constants, those of Nb₂O₅, SrTa₂O₆, LaLuO₃ and a bismuth borate.", "electronic_dielectric_constant": 4.2, "static_dielectric_constant": 21.1, "mean_born_charges_e": {"O": -2.45, "Pb": 3.21, "Ta": 5.94}}, "run_times": ["r²SCAN+rVV10 relaxation, perturbation theory with a field and Allen–Feldman sums in our DFT code (96 atoms): 616 s on 16 vCPUs (AMD EPYC)."]}